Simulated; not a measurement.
{"formula": "Y13Ru2", "space_group": "P-1", "property": "Bader charges", "method": {"name": "r²SCAN, with Bader's analysis of the density", "program": "our DFT code", "known_error": "In our tests on over 100 crystals, our DFT code's and VASP's mean charges of an element differed by 0.01 e in the median, and by about 0.3 e at most, in perchlorates, where our DFT code's match a calculation with all the electrons."}, "notes": ["Sites are numbered by element in the order of the structure's list, and are given only where an element's atoms differ by 0.05 e or more.", "A Bader charge is not an oxidation state: in a salt it's usually smaller, and in an alloy it also counts how the atoms share the space.", "Our own script averages the atoms' charges, and gives any maximum of the density on a bond between two like atoms of a non-metal or metalloid to those atoms.", "Electrons between the atoms, as in an electride, count as an atom's unless the density has a maximum there.", "The remaining notes are on the crystal's structure and ground state.", "r²SCAN can give a metal moments that are too large, or that the real one lacks, and can choose the wrong order."], "structure": {"cell": {"a": 6.398, "b": 8.284, "c": 9.831, "alpha": 64.92, "beta": 89.17, "gamma": 82.53}, "sites": [["Y", "1a", 0, 0, 0], ["Y", "2i", 0.0643, 0.5238, 0.3132], ["Y", "2i", 0.1678, 0.0679, 0.6095], ["Y", "2i", 0.227, 0.6176, 0.9297], ["Y", "2i", 0.311, 0.1617, 0.2288], ["Y", "2i", 0.4003, 0.6788, 0.5536], ["Y", "2i", 0.4473, 0.2324, 0.8506], ["Ru", "2i", 0.1968, 0.8362, 0.2803]], "relaxed_in": "r²SCAN", "starting_structure": "a calculated one from the Alexandria database"}, "values": {"mean_charges_e": {"Y": 0.6, "Ru": -3.42}, "charges_of_unlike_sites_e": {"Y1": 0.99, "Y2": 0.7, "Y3": 0.75, "Y4": 0.06, "Y5": 0.65, "Y6": 0.65, "Y7": 0.59}, "mean_basin_volumes_Å3": {"Y": 28.4, "Ru": 44.3}, "electrons_outside_the_atoms_per_formula_unit": 0.94}, "ground_state": {"method": "r²SCAN", "program": "our DFT code", "energy_above_hull_meV_per_atom": 52, "magnetic_order": "antiferromagnetic"}, "notes_on_the_results": {"notes": ["The density has maxima away from the nuclei, whose 0.94 electrons per formula unit belong to no atom.", "The basins leave out 2% of the cell, where the density is under 0.001 electrons per bohr³ or belongs to no atom."]}, "run_times": {"this_property": ["Our DFT code, r²SCAN single point with Bader charges (30 atoms, 112 k-points, spin-polarised): 10 min on 16 vCPUs (Intel Xeon)."]}}